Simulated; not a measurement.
{"material": "amorphous HfAl₂O₅", "defect": "interstitial Al", "method": "These results are calculated by density functional theory, in the hybrid HSE06 unless a key names another functional. The film is modelled by 6 periodic cells, with no surface, which were chosen from 8 for a low energy and a wide gap. First the learned potential PET-MAD-S 1.6 quenched them from the melt at about 70 K/ps, with springs to keep hot anions from pairing. r²SCAN then aged each by keeping whichever of over 100 local disturbances lowered it, and r²SCAN+rVV10 relaxed it to zero stress. Plain r²SCAN then relaxed its atoms once more. Each site is a random hollow of a cell. The film only relaxes about the defect, and isn't melted or annealed with it. The search can move the defect by a bond or more, and to another place at each charge. Our plane-wave PAW DFT code relaxed each charge at fixed volume and spin, first in r²SCAN (500 eV) from distorted starts and from the neighbouring charges' structures, and then in HSE06 (450 eV) from the best of those, at the k-point (¼, ¼, ¼), with Γ too for the band edges. Spin–orbit coupling and zero-point motion are left out. Charged cells have Kumagai and Oba's correction, and vertical levels that of Gake et al., both in our own code, with the film's dielectric constants from perturbation theory in r²SCAN, at Γ in one to three of its cells.", "known_error": "In our tests, mostly on vacancies, H and main-group guests in oxides and nitrides, a site's thermodynamic level in HSE06 moved by 0.05 eV in VASP at the same structures (root mean square), by 0.2 in a cell four times as large, and by 0.2 with 60% more starts, which moved a mean of six sites by 0.1. Most hardly moved, and a few by 1 eV or more. Those starts moved HSE06's vertical levels by 0.4 eV, and formation energies in both HSE06 and r²SCAN by 0.2, apart from two sites in Si₃N₄. Where we compared them, HSE06's gaps of such cells lay from about 1.5 eV under measured ones (SiO₂ and AlN) to about 1 over (Nb₂O₅), so whether a level near an edge is in a real film's gap isn't settled.", "check_against_measurements": "In HSE06, eleven vertical levels in amorphous oxides were 0.9 eV from measured absorption, photoemission and detrapping energies (root mean square), which misses our bar of 0.6, though an absorption also has the attraction that these leave out. The error in a change was 1.2 eV, against 2.1 for predicting none. HSE06's thermodynamic levels in two silicate glasses failed against redox potentials in melts: under 80% of pairs were in order, and changes were worse than predicting none. A melt compensates each charge and these cells don't, and the errors follow the defect's charge, by about 1 eV for each unit.", "definitions": "A level is the Fermi level at which two relaxed charges are equal in energy, whatever barrier lies between them. A vertical level keeps the atoms of its first charge, and has no attraction between electron and hole. Each method's edges are its own highest filled and lowest empty levels of the same cell with nothing added. They can be tail states, and they and the film's own traps can lie on the miscoordinated atoms that a fast quench leaves. U is the level at which a charge gains an electron less that at which it loses one. It is given only at sites where every carrier is on or beside the defect, so its mean needn't be the difference of the mean levels. A carrier counts as spread if under about half of it lies in a sphere of 15 atoms' volume. So small a cell can't hold a shallow, hydrogen-like state. A state with no unpaired electron is spin-restricted. Each method has its own state of each charge, which is the lowest that it found, except that one with a spread carrier has to be 0.7 eV lower to count, and one with a carrier trapped elsewhere 0.5 eV. Charges that weren't tried can be lower, as the film itself can trap further carriers. A bond is any contact within 0.45 Å of the covalent radii's sum that no third atom bridges at over 80°. Formation energies have the Fermi level at the method's own valence edge, and exchange atoms with fcc Al. They leave out what the glass itself gained, where undoing the defect shows a gain. An atom's spin or share is that in its Voronoi cell.", "charges_tried": ["+3", "+2", "+1"], "site": "4 of 6", "place_angstrom": [9.26, 0.66, 6.49], "the_host_cells_atoms_by_number_of_bonds_in_r2scan": {"Al": {"4": 11, "5": 14, "6": 3}, "Hf": {"5": 1, "6": 5, "7": 7, "8": 1}, "O": {"3": 56, "4": 14}}, "structure_before_relaxing_made_from_the_r2scan_host": {"lattice_angstrom": [[10.934, -0.14, -0.253], [-0.141, 10.723, 0.307], [-0.256, 0.307, 10.741]], "positions_angstrom": {"Al1": [0.9, 2.64, 5.91], "Al2": [6.84, 1.38, 4.79], "Al3": [3.0, 7.56, 7.32], "Al4": [10.13, 5.94, 3.9], "Al5": [8.46, 6.09, 8.1], "Al6": [3.9, 10.09, 0.85], "Al7": [1.89, 6.0, 2.63], "Al8": [7.35, 5.9, 5.12], "Al9": [3.39, 3.3, 1.44], "Al10": [8.33, 7.01, 1.86], "Al11": [2.04, 9.38, 3.43], "Al12": [5.08, 3.22, 9.23], "Al13": [4.95, 5.26, 10.71], "Al14": [5.94, 6.22, 2.27], "Al15": [8.97, 0.22, 1.01], "Al16": [9.82, 8.04, 5.86], "Al17": [10.55, 1.04, 7.69], "Al18": [1.89, 9.73, 9.58], "Al19": [10.2, 8.96, 8.16], "Al20": [4.28, 7.53, 0.59], "Al21": [4.8, 0.83, 2.6], "Al22": [3.01, 4.69, 5.43], "Al23": [5.06, 3.91, 3.64], "Al24": [5.84, 6.25, 7.98], "Al25": [6.7, 0.94, -0.03], "Al26": [0.56, 5.75, 6.93], "Al27": [4.24, 2.04, 6.36], "Al28": [8.37, 3.32, 3.87], "Hf29": [4.0, 7.22, 4.4], "Hf30": [5.2, 9.39, 6.72], "Hf31": [0.33, 3.38, 2.32], "Hf32": [2.12, 2.41, 9.11], "Hf33": [7.44, 0.82, 7.65], "Hf34": [1.56, 6.05, 10.22], "Hf35": [10.25, 0.5, 3.95], "Hf36": [8.27, 3.82, 0.59], "Hf37": [10.69, 8.16, 0.79], "Hf38": [6.69, 8.68, 10.14], "Hf39": [0.94, 0.61, 0.81], "Hf40": [10.09, 3.58, 8.93], "Hf41": [7.44, 9.19, 4.22], "Hf42": [1.86, 10.45, 6.56], "O43": [3.47, 10.21, 2.67], "O44": [1.66, 6.58, 8.1], "O45": [9.22, 10.41, 8.23], "O46": [0.13, 1.85, 9.86], "O47": [1.21, 11.11, 8.51], "O48": [4.93, 4.64, 1.82], "O49": [6.63, 3.05, 3.89], "O50": [6.11, 0.31, 3.58], "O51": [8.25, 7.4, 5.01], "O52": [1.39, 4.44, 6.02], "O53": [7.1, 5.65, 6.84], "O54": [1.16, 10.37, 4.58], "O55": [1.91, 2.19, 1.54], "O56": [6.97, 10.4, 6.09], "O57": [7.01, 7.81, 2.64], "O58": [2.44, 1.8, 5.98], "O59": [3.19, 5.27, 3.77], "O60": [5.22, 0.73, 0.87], "O61": [6.11, 3.84, 10.69], "O62": [9.22, 3.45, 2.39], "O63": [10.06, 10.07, 0.39], "O64": [6.19, 1.78, 9.06], "O65": [8.75, 7.68, 0.3], "O66": [9.27, 7.61, 7.56], "O67": [0.29, 8.8, 9.83], "O68": [1.02, 6.71, 1.07], "O69": [3.43, 6.35, 10.47], "O70": [-0.01, 1.0, 6.14], "O71": [8.74, 4.92, 4.53], "O72": [2.76, 9.15, 8.17], "O73": [6.19, 1.91, 6.39], "O74": [0.29, 9.06, 6.97], "O75": [4.41, 7.23, 2.35], "O76": [7.53, 10.19, 0.2], "O77": [0.53, 2.8, 7.7], "O78": [6.3, 9.81, 8.47], "O79": [2.5, 0.6, 10.35], "O80": [4.18, 0.24, 6.24], "O81": [8.42, 4.79, 9.39], "O82": [3.49, 6.19, 6.14], "O83": [5.21, 9.02, 0.2], "O84": [3.61, 3.36, 10.44], "O85": [7.11, 7.07, 8.9], "O86": [5.04, 4.98, 8.83], "O87": [10.49, 1.15, 1.88], "O88": [10.36, 3.62, 0.23], "O89": [-0.1, 6.77, 5.61], "O90": [3.15, 8.67, 5.77], "O91": [0.32, 2.59, 4.22], "O92": [8.98, 2.14, 7.96], "O93": [8.61, 1.71, 4.59], "O94": [10.08, 5.15, 7.61], "O95": [7.62, 5.42, 1.79], "O96": [0.99, 9.52, 2.05], "O97": [8.11, 1.76, 0.65], "O98": [5.64, 8.34, 5.02], "O99": [4.2, 2.47, 2.83], "O100": [4.32, 3.54, 5.32], "O101": [2.15, 4.62, 1.44], "O102": [9.31, 9.54, 5.07], "O103": [4.77, 7.62, 7.74], "O104": [9.88, 7.18, 2.62], "O105": [5.92, 6.62, 0.36], "O106": [5.86, 5.68, 4.08], "O107": [2.15, 7.62, 3.52], "O108": [1.23, 4.25, 9.55], "O109": [3.85, 2.57, 8.04], "O110": [8.52, 10.3, 2.91], "O111": [0.46, 5.19, 3.32], "O112": [2.63, 8.92, 11.02], "Al113": [9.26, 0.66, 6.49]}}, "gap_in_hse06_ev": 5.54, "gap_in_r2scan_ev": 4.41, "levels": [{"charges": "+3/+2", "above_valence_edge_in_hse06_ev": 3.82, "below_conduction_edge_in_hse06_ev": 1.71, "above_valence_edge_in_r2scan_ev": 2.95}, {"charges": "+2/+1", "above_valence_edge_in_hse06_ev": 4.36, "below_conduction_edge_in_hse06_ev": 1.18, "above_valence_edge_in_r2scan_ev": 3.59}], "vertical_levels": [{"from_charge": "+2", "to_charge": "+3", "above_valence_edge_in_hse06_ev": 2.14, "below_conduction_edge_in_hse06_ev": 3.39}, {"from_charge": "+1", "to_charge": "+2", "above_valence_edge_in_hse06_ev": 2.86, "below_conduction_edge_in_hse06_ev": 2.68}], "u_by_charge_in_hse06_ev": {"+2": 0.54}, "states_in_hse06": [{"charge": "+3", "unpaired_electrons": 0, "lowest_of_the_charges_tried_at_fermi_levels": "below 3.82 eV", "formation_energy_in_r2scan_ev": -7.82, "correction_included_in_hse06_ev": 1.71, "bonds_of_the_added_Al": "O at 1.79, O at 1.81, O at 1.81, O at 1.89, O at 1.90 Å", "unpaired_electrons_tried_in_either_method": [0], "starts": {"HSE06": 1, "r²SCAN": 7}, "largest_force_ev_per_angstrom": 0.009, "relaxed_positions_of_atoms_that_moved_over_0.15_angstrom": {"Al1": [0.72, 2.45, 6.0], "Al6": [3.97, 10.21, 0.69], "Al12": [5.03, 3.34, 9.32], "Al15": [9.15, 0.26, 0.77], "Al17": [10.36, 0.87, 8.57], "Al19": [10.43, 8.94, 8.09], "Hf32": [2.09, 2.59, 8.8], "Hf33": [7.24, 0.87, 7.98], "Hf35": [10.7, 0.26, 3.52], "Hf39": [1.31, 0.63, 0.8], "Hf41": [7.42, 9.18, 4.02], "O43": [3.33, 10.36, 2.48], "O45": [9.13, 10.44, 7.91], "O46": [0.4, 2.04, 10.02], "O47": [0.66, 10.59, 8.67], "O52": [1.33, 4.24, 6.15], "O54": [1.46, 10.35, 4.57], "O55": [2.03, 2.19, 1.68], "O56": [7.18, 10.44, 6.08], "O58": [2.25, 1.71, 6.68], "O63": [10.31, 10.18, -0.03], "O64": [6.01, 1.83, 9.2], "O67": [0.33, 8.38, 9.82], "O69": [3.36, 6.49, 10.48], "O70": [-0.03, 0.76, 5.87], "O73": [6.14, 1.82, 6.52], "O74": [0.32, 8.93, 6.77], "O76": [7.63, 10.33, -0.09], "O77": [0.11, 2.53, 7.73], "O79": [2.61, 0.65, 10.06], "O80": [4.12, 0.26, 6.08], "O87": [10.61, 1.17, 1.64], "O91": [0.43, 2.38, 4.17], "O92": [8.86, 1.95, 8.7], "O93": [8.63, 1.64, 4.84], "O96": [0.68, 9.65, 2.3], "O100": [4.16, 3.38, 5.28], "O108": [1.19, 4.37, 9.29], "O109": [3.95, 2.8, 8.02], "O110": [8.74, 10.17, 2.66], "O112": [2.55, 9.05, 11.17], "Al113": [9.17, 0.13, 5.85]}}, {"charge": "+2", "unpaired_electrons": 1, "carriers": "on or beside the defect", "lowest_of_the_charges_tried_at_fermi_levels": "above 3.82 eV and below 4.36 eV", "formation_energy_in_r2scan_ev": -4.86, "correction_included_in_hse06_ev": 0.88, "bonds_of_the_added_Al": "O at 1.82, O at 1.85, O at 1.86, O at 1.96, O at 1.99 Å", "atoms_with_most_spin": [{"atom": "Hf33", "spin": 0.35, "from_the_added_atom_angstrom": 2.7, "bonds": "O at 2.02, O at 2.04, O at 2.10, O at 2.11, O at 2.36, O at 2.56, O at 2.65 Å"}, {"atom": "Al113", "spin": 0.28}], "unpaired_electrons_tried_in_either_method": [1], "starts": {"HSE06": 1, "r²SCAN": 10}, "largest_force_ev_per_angstrom": 0.014, "relaxed_positions_of_atoms_that_moved_over_0.15_angstrom": {"Al1": [0.7, 2.47, 6.04], "Al6": [3.97, 10.18, 0.7], "Al15": [9.14, 0.25, 0.81], "Al17": [10.36, 0.79, 8.7], "Al19": [10.42, 8.91, 8.11], "Hf32": [2.09, 2.56, 8.82], "Hf33": [7.32, 0.88, 7.95], "Hf35": [10.53, 0.36, 3.61], "Hf39": [1.33, 0.62, 0.86], "Hf41": [7.42, 9.17, 4.07], "O43": [3.3, 10.36, 2.49], "O45": [9.15, 10.31, 8.03], "O46": [0.44, 2.03, 10.06], "O47": [0.68, 10.59, 8.69], "O49": [6.66, 2.98, 4.04], "O52": [1.33, 4.26, 6.17], "O54": [1.34, 10.38, 4.58], "O55": [2.04, 2.2, 1.73], "O56": [7.12, 10.34, 6.02], "O58": [2.24, 1.72, 6.68], "O63": [10.32, 10.19, 0.0], "O64": [6.08, 1.88, 9.19], "O67": [0.34, 8.37, 9.82], "O70": [-0.08, 0.8, 5.95], "O73": [6.1, 1.76, 6.47], "O74": [0.32, 8.92, 6.79], "O76": [7.63, 10.3, -0.03], "O77": [0.13, 2.54, 7.78], "O79": [2.61, 0.62, 10.09], "O80": [4.06, 0.25, 6.06], "O87": [10.61, 1.16, 1.68], "O91": [0.38, 2.44, 4.22], "O92": [8.91, 1.9, 8.87], "O93": [8.66, 1.5, 4.54], "O96": [0.73, 9.59, 2.24], "O100": [4.16, 3.38, 5.29], "O108": [1.21, 4.36, 9.32], "O109": [3.96, 2.76, 8.03], "O110": [8.75, 10.14, 2.69], "O112": [2.58, 9.01, 11.15], "Al113": [9.11, 0.2, 5.98]}}, {"charge": "+1", "unpaired_electrons": 0, "carriers": "on or beside the defect", "lowest_of_the_charges_tried_at_fermi_levels": "above 4.36 eV", "formation_energy_in_r2scan_ev": -1.27, "correction_included_in_hse06_ev": 0.32, "bonds_of_the_added_Al": "O at 1.81, O at 1.91, O at 1.93, O at 2.10, O at 2.21 Å", "other_minima": [{"uncorrected_energy_over_this_in_hse06_ev": -0.07, "unpaired_electrons": 2, "carriers": "some trapped elsewhere in the film"}], "unpaired_electrons_tried_in_either_method": [0, 2], "starts": {"HSE06": 2, "r²SCAN": 19}, "largest_force_ev_per_angstrom": 0.01, "relaxed_positions_of_atoms_that_moved_over_0.15_angstrom": {"Al1": [0.71, 2.5, 6.04], "Al2": [6.89, 1.29, 4.94], "Al6": [3.98, 10.18, 0.71], "Al15": [9.13, 0.25, 0.83], "Al17": [10.34, 0.74, 8.77], "Al19": [10.41, 8.9, 8.12], "Al23": [5.12, 3.83, 3.76], "Hf32": [2.08, 2.55, 8.82], "Hf33": [7.36, 0.88, 7.91], "Hf35": [10.49, 0.37, 3.63], "Hf39": [1.34, 0.63, 0.89], "O43": [3.34, 10.36, 2.51], "O45": [9.16, 10.26, 8.1], "O46": [0.46, 2.02, 10.07], "O47": [0.69, 10.61, 8.71], "O49": [6.7, 2.98, 4.11], "O52": [1.33, 4.28, 6.15], "O54": [1.33, 10.37, 4.57], "O55": [2.06, 2.21, 1.75], "O56": [7.01, 10.22, 5.97], "O58": [2.25, 1.74, 6.68], "O63": [10.33, 10.19, 0.03], "O64": [6.12, 1.92, 9.18], "O67": [0.35, 8.37, 9.83], "O70": [-0.03, 0.81, 5.96], "O73": [6.03, 1.69, 6.48], "O74": [0.32, 8.92, 6.81], "O76": [7.63, 10.29, 0.0], "O77": [0.17, 2.57, 7.78], "O79": [2.63, 0.63, 10.11], "O80": [4.01, 0.22, 6.03], "O87": [10.61, 1.17, 1.68], "O92": [8.93, 1.88, 8.94], "O93": [8.72, 1.45, 4.32], "O96": [0.78, 9.58, 2.22], "O97": [8.12, 1.76, 0.83], "O99": [4.36, 2.5, 2.79], "O100": [4.16, 3.37, 5.3], "O108": [1.23, 4.36, 9.32], "O109": [3.96, 2.74, 8.05], "O110": [8.79, 10.08, 2.68], "O112": [2.6, 9.01, 11.14], "Al113": [9.15, 0.34, 6.05]}}]}